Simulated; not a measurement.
{"formula": "Fe7O4(PO4)4", "space_group": "P-1", "property": "refractive index and optical absorption", "method": {"name": "r²SCAN+U by independent particles, moved to HSE06's gap, without excitons, local fields, phonons or spin–orbit coupling", "program": "dft", "known_error": "We have no test on magnets, and in our tests on 54 other crystals with direct gaps over 1.2 eV, it missed the refractive index measured below the gap by 3% on average."}, "notes": ["In a magnet one shift for all transitions is crude, and those within an ion's own shell, which colour many such crystals, are missing.", "The onsets share the error of HSE06's gap. In our tests on 44 magnetic insulators of 3d metals, HSE06 missed the measured gap, mostly an edge of absorption, by 0.7 eV on average, and was usually too wide.", "Coordinates of k are in the reciprocal axes of the conventional cell.", "The remaining notes are on the crystal's structure and ground state.", "In our tests on oxides, the gap in r²SCAN with a U missed measured ones by 0.5 eV on average, and was about as often too wide as too narrow.", "r²SCAN+U can choose the wrong magnetic order, or give one to a crystal that really has none."], "caution": "Some of these results are doubtful; see the notes after them.", "structure": {"cell": {"a": 7.241, "b": 7.344, "c": 7.512, "alpha": 90.36, "beta": 91.29, "gamma": 117.91}, "sites": [["Fe", "1a", 0, 0, 0], ["Fe", "1c", 0, 0.5, 0], ["Fe", "1f", 0.5, 0, 0.5], ["Fe", "2i", 0.2407, 0.753, 0.7588], ["Fe", "2i", 0.2815, 0.2687, 0.2757], ["P", "2i", 0.0051, 0.2486, 0.627], ["P", "2i", 0.4883, 0.2522, 0.8752], ["O", "2i", -0.0056, 0.7552, 0.8663], ["O", "2i", 0.0695, 0.4416, 0.7472], ["O", "2i", 0.0606, 0.9361, 0.2489], ["O", "2i", 0.1822, 0.2797, 0.5086], ["O", "2i", 0.1893, 0.79, 0.4895], ["O", "2i", 0.3073, 0.1909, 0.0046], ["O", "2i", 0.3183, 0.7246, 0.015], ["O", "2i", 0.4132, 0.0732, 0.7385], ["O", "2i", 0.4592, 0.5513, 0.221], ["O", "2i", 0.4956, 0.2089, 0.3473]], "relaxed_in": "r²SCAN+U (U = 2.5 eV on Fe)", "starting_structure": "a calculated one from the Materials Project"}, "values": {"refractive_index_at_long_wavelengths": 2.04, "electronic_permittivity": 4.2, "refractive_index_at_589_nm": 1.83, "refractive_index_at_589_nm_by_polarisation": {"at 46° from c": 1.37, "at 44° from c": 1.96, "at 24° from a": 2.15}, "birefringence_at_long_wavelengths": 0.311, "birefringence_at_589_nm": 0.784, "abbe_number": null, "onset_of_direct_absorption_at_1_per_μm_eV": 1.67, "onset_above_band_gap_eV": 0.0, "onset_of_direct_absorption_at_10_per_μm_eV": 1.7, "direct_absorption_at_589_nm_per_μm": 2.2, "efficiency_of_an_ideal_solar_cell_0.5_μm_thick_by_direct_absorption_percent": 24.0}, "ground_state": {"method": "r²SCAN+U", "program": "dft", "energy_above_hull_meV_per_atom": 16, "magnetic_order": "ferrimagnetic"}, "notes_on_the_results": {"notes": ["Every transition is moved up by 0.50 eV, which makes the least direct gap 1.67 eV, as in HSE06. That is also its band gap. The calculated cell is nearly 2 copies of a smaller one, whose bands it folds together, so the least direct gap here may be an indirect gap of that smaller cell.", "The transition across r²SCAN+U's least direct gap, at the zone-boundary point k = (0, 0, 0.5) in this cell's folded zone, is weak: its Kane energy 2|p|²/m is 0.35 eV, as a mean over polarisations. No transition at that point up to 3.0 eV higher has a mean Kane energy of 1 eV. But absorption is strong just above that gap, so the transition across the least direct gap doesn't describe the edge.", "Some polarisation reaches 1 per μm at 1.67 eV, and each has done so by 2.61 eV. But they don't all reach it at once until 2.98 eV.", "Up to 9 eV, the mean ε₂, smoothed by 0.1 eV, has peaks of 2.7 at 1.8 eV and 3.1 at 4.8 eV.", "Light of 589 nm lies above the direct gap, so the index there is the real part of a complex one, which we haven't tested and which can change fast with the wavelength. The mean index rises by 0.2105 from 656 to 486 nm, for an Abbe number of 4.0, which doesn't count, since the crystal absorbs at or near those wavelengths.", "The mean indices, the absorption, its onsets and the efficiency are from n and k averaged over the three principal polarisations, whose permittivities are the eigenvalues of the complex tensor. The electronic permittivity is the mean of those eigenvalues in the static limit, and so needn't be the mean index squared. At 589 nm the three polarisations have indices of 1.37, 1.96 and 2.15, and coefficients 4πk/λ of 6.3, 0.30 and 0.02 per μm. The onsets that are given for single polarisations are for linear ones, which needn't be these. Where the polarisations differ much, a real film or powder can be far from their mean, depending on its grains' size and orientation.", "Sunlight (AM1.5G) offers 23.5 mA/cm² above the band gap of 1.67 eV, of which a film 500 nm thick on a mirror, with no reflection at its front, absorbs 19.1. With only the radiative loss of a perfect absorber with that gap, a film's efficiency would be 24.0%."]}, "run_times": {"this_property": ["HSE06 single point with band energies (31 atoms, 3×3×3 k-mesh, bands at 11 k-points, spin-polarised): 3.1 min on 16 vCPUs (AMD EPYC).", "r²SCAN+U single point with independent-particle optics (31 atoms, 120 k-points, 60-point k-mesh for the optics, 245 bands, k·p interpolation between the k-points, spin-polarised): 6.6 min on 4 vCPUs (Intel Xeon Platinum 8488C).", "r²SCAN+U single point with independent-particle optics (31 atoms, 120 k-points, 1 k-point for the optics, 74 empty bands, spin-polarised): 22 s on one H100 GPU.", "Together these used 76 vCPU-minutes and 22 s of an H100."]}}